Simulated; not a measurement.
{"formula": "Bi2Rh2O7", "space_group": "Fd-3m", "property": "electric field gradients and quadrupole couplings", "method": {"name": "r²SCAN", "program": "dft", "known_error": "In our tests on 74 crystals, none a known magnet or with a U, 83 quadrupole couplings lay typically 10% from the measured ones, but small ones can be far off, and in four salts with nearly degenerate d orbitals Fe's Mössbauer splittings were mostly 1.6 to 3 times too large."}, "notes": ["The gradients are for atoms at rest. Vzz is the tensor's principal value of largest size. A coupling is the size of eQVzz/h, for the isotope's tabulated quadrupole moment Q (Stone, IAEA, INDC(NDS)-0833, 2021, and for Bi arXiv:2503.19488). A site's number counts its element's sites in the structure's order. The gradients are calculated with harder PAW data than usual, which can change the gradients at elements other than Bi by about a tenth.", "Spin–orbit coupling is left out, which can move the gradients at and beside Bi. In our tests it moved some heavy elements' by next to nothing, and Bi's in Bi₂Se₃ by over half.", "The gradients are those of the magnetic state, whose order, uneven filling of the orbitals or slight distortion can give a site a gradient or an asymmetry that the structure's symmetry forbids. Where it makes a site's atoms differ, the largest is given. An NQR line leaves out the hyperfine field of that order, which would split it.", "The remaining notes are on the crystal's structure and ground state.", "Without a U, r²SCAN can turn an insulating oxide or halide with moments into a metal.", "r²SCAN can give a metal moments that are too large, or that the real one lacks, and can choose the wrong order."], "caution": "Some of these results are doubtful; see the notes after them.", "structure": {"origin_choice": 2, "cell": {"a": 10.274}, "sites": [["Bi", "16c", 0, 0, 0], ["Rh", "16d", 0.5, 0.5, 0.5], ["O", "8a", 0.125, 0.125, 0.125], ["O", "48f", 0.4187, 0.125, 0.125]], "relaxed_in": "r²SCAN", "starting_structure": "a calculated one from the Materials Project"}, "values": {"sites": {"Bi": {"Vzz_1e21_V_per_m2": -6.53, "asymmetry": 0.0, "Vzz_axis": "along ⟨111⟩ (towards a neighbouring O)", "isotope": "209Bi", "quadrupole_coupling_size_MHz": 66.6, "highest_NQR_line_MHz": 11.1}, "Rh": {"Vzz_1e21_V_per_m2": -6.88, "asymmetry": 0.0}, "O1": {"Vzz_1e21_V_per_m2": 0.0}, "O2": {"Vzz_1e21_V_per_m2": 5.49, "asymmetry": 0.58, "isotope": "17O", "quadrupole_coupling_size_MHz": 3.4, "highest_NQR_line_MHz": 0.962}}}, "ground_state": {"method": "r²SCAN", "program": "dft", "energy_above_hull_meV_per_atom": 0, "magnetic_order": "ferromagnetic", "kind_of_order_is_decided_in_this_method": false}, "notes_on_the_results": {"notes": ["Among the atoms of Bi, Vzz lies along 4 different directions.", "By Löwdin's projections, Bi's p orbital along the axis of Vzz holds 0.51 electrons, and the two across it 0.55 each on average. These counts move charge from anions to cations, so they compare only between sites with like neighbours, and to about 0.03 electron. In our tests an imbalance of under 0.2 electron followed the gradient poorly.", "At Rh and O2, a coarser mesh of k-points may change the gradient by up to a quarter, or by 0.04 × 10²¹ V/m² where it is small.", "The remaining notes are on the crystal's structure and ground state.", "The magnetic order is undecided, since the lowest states are too close to rank with confidence."]}, "run_times": {"this_property": ["r²SCAN single point with electric field gradients, 2 runs (22 atoms, spin-polarised, 800 eV cutoff): 43 s (7×7×7 k-mesh) and 85 s (9×9×9 k-mesh) on 16 vCPUs (AMD EPYC).", "r²SCAN single point (22 atoms, 7×7×7 k-mesh, spin-polarised): 32 s on 16 vCPUs (AMD EPYC).", "Together these used 43 vCPU-minutes."]}}